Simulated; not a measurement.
{"formula": "SnS2", "space_group": "Fd-3m", "property": "point defect", "of": {"defect": "Sb on Sn's site"}, "method": {"name": "r²SCAN supercell at one k-point, searched from several starting structures in PBEsol, corrected for its size, and set against HSE06's band edges", "program": "VASP 6.6.1, with our DFT code for the band edges and the permittivity, and pydefect 0.10.1 for the correction", "known_error": "Twenty donors' levels were 0.15 eV from measured ones on average, but the seven deeper than 0.1 eV were 0.4 off and the worst 1.4; formation energies were 0.5 eV off for Schottky and Frenkel pairs, nearly all in halides, and a like calculation of neutral oxygen vacancies was 0.8 eV off."}, "notes": ["Charges from +1 to −1 were calculated, in a supercell of 48 atoms whose images lie 10.4 Å apart. There, at one mean-value k-point, away from Γ, VASP relaxed nine defect structures with PBEsol, and then, with r²SCAN, the best at each charge that the defect held. A relaxation stops, often at its first step in the second functional, once it is predicted to gain under 4 meV more in the first or 8 meV in the second, and that gain is counted. One that runs out of steps may have up to 50 meV left. The size correction (after Kumagai and Oba) uses a static permittivity of 12.6.", "Only the nearest neighbours are listed, so longer bonds may be left out.", "The remaining notes are on the crystal's structure and ground state.", "The gap in r²SCAN is typically 20 to 30% too narrow, by our tests."], "caution": "Some of these results are doubtful; see the notes after them.", "structure": {"origin_choice": 2, "cell": {"a": 10.44}, "sites": [["Sn", "16c", 0, 0, 0], ["S", "32e", 0.2469, 0.2469, 0.2469]], "relaxed_in": "r²SCAN", "starting_structure": "a calculated one from the Materials Project"}, "values": {"host_band_gap_eV": 2.08, "stable_charges": null, "transition_levels": [{"charges": "+1/0", "above_valence_band_eV": null, "below_conduction_band_eV": null}, {"charges": "0/-1", "above_valence_band_eV": null, "below_conduction_band_eV": null}], "formation_energy_with_fermi_level_at_valence_band_top_eV": {"+1": -1.03, "0": null, "-1": 2.08}, "formation_energy_with_fermi_level_in_mid_gap_eV": null, "growth_for_these_energies": {"favours_the_defect": "most", "chemical_potentials_from_elements_at_0_K_eV": {"Sb": -0.76, "Sn": -1.46}, "in_equilibrium_with": ["elemental S", "solid Sb₂S₃ from the Materials Project"]}, "unpaired_electrons": {"+1": 0, "0": 1, "-1": 0}}, "ground_state": {"method": "r²SCAN", "program": "our DFT code", "energy_above_hull_meV_per_atom": 0, "magnetic_order": "none"}, "notes_on_the_results": {"notes": ["Aligned by the mean electrostatic potential, HSE06's valence-band top lies 0.36 eV below r²SCAN's, and its conduction-band bottom 0.18 eV above r²SCAN's, whose gap is 1.54 eV with the supercell's settings. These values leave out spin–orbit coupling, which hardly changes the ground state's gap. Unless it is said below, a deep level stays put while those edges move, so its depth changes by that edge's shift.", "The charges' crossing (+1/−1) lies 1.56 eV above the valence-band top.", "At a charge of +1, it has 6 S at 2.54 Å, where Sn had 6 S at 2.58 Å. At a charge of −1, it has 6 S at 2.73 Å, where Sn had 6 S at 2.58 Å. At a charge of 0 the defect has the localised electron. 25% of its orbital is on one Sb, with 58% in all on six S nearby. The Sb's 6 bonds to S, of 2.54 Å, lengthen by 0.09 Å.", "The following capture's numbers are only for information, and aren't settled, since the energy of one of its two charges isn't. At a charge of 0 the defect can capture a hole from the valence-band top, which frees 1.34 eV. The atoms then move, by 1.7 amu^½ Å in mass-weighted distance, and give 0.44 eV to phonons, so the emission peaks at 0.89 eV. Of that relaxation, 0.15 eV is the correction for the cell's size, mostly for the ions' polarisation beyond it. The motion and its forces are only those within the cell. By the forces that set off that motion, the phonons' mean energy is 31 meV, and so the Huang–Rhys factor is 14. That makes the band 0.28 eV wide at half its height in the cold, and 0.38 eV at 300 K. The two states' parabolas cross 0.45 eV up, which is the classical barrier to capture without light. Any error in HSE06's gap passes into these energies.", "At a charge of 0 the electron is loosely trapped. In our tests such ones came out up to 1.1 eV deeper than in HSE06, so that charge's energy and levels aren't settled. That charge may be the lowest in mid-gap, so the energy there isn't settled.", "These numbers aren't settled, and are only for information. The charges that came out stable are +1, 0 and −1. With the Fermi level at the valence-band top, the formation energy came out at 0.31 eV at a charge of 0. A localised carrier's energy is from an orbital of the distorted cell without it, and moves with its band edge from r²SCAN to HSE06. Counted from the valence-band top, the runs put the level (+1/0) at 1.34 eV and the level (0/−1) at 1.78 eV. In mid-gap the formation energy came out at 0.01 eV.", "With the Fermi level less than 1.03 eV above the valence-band top its energy is below zero, so it would form until it had pushed the Fermi level back.", "Another form of this crystal is 4 meV per atom lower, so this one may be unstable to a distortion that this supercell can't hold."]}, "run_times": {"this_property": ["Our DFT code, HSE06 single point (12 atoms, 3×3×3 k-mesh): 15 s on 16 vCPUs (AMD EPYC).", "Our DFT code, HSE06 single point with band energies (12 atoms, 3×3×3 k-mesh, bands at 1 k-point): 16 s on 16 vCPUs (AMD EPYC).", "Our DFT code, r²SCAN single point with band energies (12 atoms, 4×4×4 k-mesh, bands at 4 k-points): 7 s on 4 vCPUs (Intel Xeon 6975P-C).", "Our DFT code, r²SCAN DFPT Γ-point phonons, permittivity and Born charges with their ground state (12 atoms, 4×4×4 k-mesh, further k-points of its own for the field's response): 62 s on 4 vCPUs (Intel Xeon 6975P-C).", "pydefect, finite-size charge corrections, 13 runs: 2 to 4 s each on 4 vCPUs, summing to 32 s.", "Its runs, timed or not, include those on the perfect crystal, and any on an element, but not those behind its hull of competing phases."]}}